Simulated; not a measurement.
{"formula": "Cs2HgGaI3", "space_group": "Immm", "property": "optical response and colour of a metal", "method": {"name": "r²SCAN+rVV10", "program": "dft", "known_error": "In our tests on 21 metals, its reflectance near 633 nm missed the measured one by 4 percentage points in the median, but by 19 to 28 in copper, TiN and AuAl₂, and in an earlier test by 38 in VN."}, "notes": ["The spectrum is that of independent particles, without local fields or spin–orbit coupling. The free electrons' damping isn't calculated, but taken as 0.1 eV. The transitions between bands are smeared by 0.1 eV, and their lifetimes, which would smooth peaks and dips, are left out.", "A reflectance is a flat surface's at normal incidence, and the colour is that of its mirror reflection in daylight. They and ε are means over polarisations. The film is free-standing and has that mean ε, and the sunlight is AM1.5G. The sphere is far smaller than the wavelength, and a value for a range is a mean over photon energy. The dip is the lowest clear local minimum from 390 to 750 nm, and its place is only rough."], "caution": "Some of these results are doubtful; see the notes after them.", "structure": {"cell": {"a": 5.099, "b": 6.079, "c": 19.787}, "sites": [["Cs", "4i", 0, 0, 0.3522], ["Hg", "2b", 0, 0.5, 0.5], ["Ga", "2a", 0, 0, 0], ["I", "2d", 0.5, 0, 0.5], ["I", "4i", 0, 0, 0.1606]], "relaxed_in": "r²SCAN+rVV10", "starting_structure": "a calculated one from the Alexandria database"}, "values": {"unscreened_plasma_energy_of_free_electrons_eV": null, "polarisation_of_plasmon_and_onset": "none, as they are those of the mean ε", "lowest_plasmon_eV": null, "interband_onset_eV": null, "reflectance_percent": {"450 nm": 14, "550 nm": 15, "633 nm": 25, "650 nm": 27}, "permittivity_at_633_nm": {"ε1": 3.3, "ε2": 1.2}, "dip_in_reflectance": {"wavelength_nm": 510, "reflectance_percent": 13}, "interband_ε2": {"0.5 eV": 9.7, "0.75 eV": 5.7, "1 eV": 3.8, "1.25 eV": 2.2, "1.5 eV": 1.9, "2 eV": 1.2, "3 eV": 1.5, "5 eV": 3.2}, "colour_CIELAB": {"L*": 48, "a*": 14, "b*": 7, "C*": 16}, "sunlight_absorbed_by_an_opaque_piece_percent": 75, "daylight_through_a_10_nm_film_percent": 87, "width_of_hyperbolic_range_eV": 0.19, "absorption_of_a_small_sphere_in_water_um2_per_um3": {"400 to 700 nm": 8.8, "700 to 1350 nm": 10}, "mean_interband_ε2_from_800_to_2500_nm": 4.1}, "ground_state": {"method": "r²SCAN+rVV10", "program": "dft", "energy_above_hull_meV_per_atom": 73, "magnetic_order": "none"}, "notes_on_the_results": {"notes": ["In this method it is a semimetal, whose few free carriers depend on how the Fermi level is smeared. Their plasma energy comes out about 0.9 eV (1.6 along a, 0.1 along b and 0.1 along c), which is too rough to count as a value, and the plasmon gets none either.", "Up to 8 eV, the mean ε₂ of the transitions between bands has a local peak of 5.4 at 4.3 eV. It is already over 1 at 0.3 eV, the lowest energy that is looked at, so no onset is given.", "At 633 nm, by axis, ε is −1.2 + 1.5i along a, 6.0 + 2.0i along b and 5.0 + 0.02i along c. Depending on the polarisation, it reflects 42% along a, 19% along b and 15% along c, a contrast of 28 points by the unrounded values.", "Between 0.5 and 5 eV, a small sphere of it in water absorbs with its most prominent peak at 1.78 eV, where its cross-section for each volume is 23 μm² per μm³ and ε is −2.3 + 2.4i for the polarisation that absorbs most. By 5 eV that cross-section has risen further, to 33. The sphere's plasmon needs ε₁ near −3.5 and a small ε₂.", "From 1.17 eV to 1.36 eV the crystal is hyperbolic: ε₁ is negative for one polarisation and positive for another, and in both larger in size than ε₂. The loss matters least at 1.28 eV, where ε is −6.3 + 5.3i along a, 6.4 + 0.85i along b and 4.7 + 0.00i along c. Its lower end is set by the negative ε₁, and just beyond it ε is −7.8 + 7.9i along a. Its upper end is set by the negative ε₁, and just beyond it ε is −4.5 + 4.6i along a.", "The remaining notes are on the crystal's structure and ground state.", "The ground state's bands, in r²SCAN+rVV10, touch or overlap only slightly, and that functional can close a real gap."]}, "run_times": {"this_property": ["r²SCAN+rVV10 single point with independent-particle optics (7 atoms, 240 k-points, 120-point k-mesh for the optics, 131 bands, k·p interpolation between the k-points): 46 s on 4 vCPUs (AMD EPYC)."]}}